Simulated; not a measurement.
{"formula": "Sc6RuGe2", "space_group": "P-62m", "property": "a calculation that gave no result", "of": {"calculation": "magnetocrystalline anisotropy", "settings": {"functional": "r2SCAN", "self-consistent": false}}, "method": {"name": "magnetocrystalline anisotropy, for the crystal as relaxed in r²SCAN", "program": "dft"}, "caution": "The crystal's structure or ground state is in some doubt; see the notes after the results.", "structure": {"cell": {"a": 7.274, "c": 4.014}, "sites": [["Sc", "3f", 0.4108, 0, 0], ["Sc", "3g", 0.753, 0, 0.5], ["Ru", "1a", 0, 0, 0], ["Ge", "2d", "1/3", "2/3", 0.5]], "relaxed_in": "r²SCAN", "starting_structure": "a calculated one from the Alexandria database"}, "ground_state": {"method": "r²SCAN", "program": "dft", "energy_above_hull_meV_per_atom": 38, "magnetic_order": "ferromagnetic", "kind_of_order_is_decided_in_this_method": false}, "notes_on_the_results": {"notes": ["The anisotropy is not settled, since the spins' response to spin–orbit coupling could not be solved.", "The remaining notes are on the crystal's structure and ground state.", "The magnetic order is undecided, since the lowest states are too close to rank with confidence. DFT often gives a metal weak moments that the real one lacks, so this one's may not be real."]}, "run_times": {"this_calculation": ["r²SCAN single point with force-theorem magnetic anisotropy, stopped by an error (9 atoms, 225 k-points, spin-polarised): 59 s on 16 vCPUs (Intel Xeon)."]}}